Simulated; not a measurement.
{"formula": "SnSe", "space_group": "Pnma", "property": "surface energy and band edges", "of": {"face": "(1 0 0)", "termination": "Sn, with Se at 0.33 Å beneath it as cut"}, "method": {"name": "r²SCAN+rVV10 on a slab, with HSE06 for the band edges that are marked so", "program": "dft", "known_error": "In our tests on ten faces, ionisation energies were on average 0.4 eV off in HSE06 and 0.8 in r²SCAN, and up to 1.1 and 1.7 too low (MgO), and seven faces' affinities 0.3 and 0.4 eV off on average, and up to 0.9 and 1.2; the surface energy is untested."}, "notes": ["Layers, chains or molecules can stay where the learned potential left them, with forces under the limit, so the outer atoms' moves are unsure.", "The slab is bare and stoichiometric. A learned potential (PET-OMat) chose its cut and starting positions, from which r²SCAN+rVV10 relaxed it, with its middle held. A reconstruction may have been missed.", "The values leave out spin–orbit coupling."], "caution": "The crystal's structure or ground state is in some doubt; see the notes after the results.", "values": {"surface_energy_J_per_m2": 0.27, "ionisation_energy_eV": 4.63, "electron_affinity_eV": 3.76, "ionisation_energy_hse06_eV": 4.69, "electron_affinity_hse06_eV": 3.65, "gap_at_face_eV": 0.87, "tensile_surface_stress_averaged_over_directions_N_per_m": 0.0, "outer_atoms_move_out_from_slab_middle_A": {"Sn": -0.04}}, "measured": ["Measured: electron affinity 4.03 eV (orthorhombic (GeS-type, Pnma), (100) face, photoemission plus optical absorption).", "Measured: ionisation energy 4.92 eV (orthorhombic (GeS-type, Pnma), (100) face, XPS secondary cut-off)."], "structure": {"cell": {"a": 11.528, "b": 4.121, "c": 4.576}, "sites": [["Sn", "4c", 0.1179, 0.25, 0.1161], ["Se", "4c", 0.3536, 0.25, 0.0145]], "relaxed_in": "r²SCAN+rVV10", "starting_structure": "a calculated one from the Materials Project", "slab": {"atoms": 16, "thickness_A": 23.1, "surface_cell": {"a": 4.12, "b": 4.58, "gamma": 90.0}}}, "ground_state": {"method": "r²SCAN+rVV10", "program": "dft", "energy_above_hull_meV_per_atom": 0, "magnetic_order": "none"}, "notes_on_the_results": {"notes": ["The cut breaks only long contacts, 10.6 Sn–Se (3.48 Å) and 10.6 Sn–Sn (3.57 Å) per nm², for the two new faces together.", "The remaining notes are on the crystal's structure and ground state.", "At its size, the gap in r²SCAN+rVV10 is typically 20 to 40% too narrow, by our tests, and can be under half the real one."]}, "run_times": {"this_property": ["The learned potential PET-OMat, first guess at the structure, which DFT may not use (8 atoms): 15 s on 4 vCPUs (AMD EPYC).", "The learned potential PET-OMat, screening and relaxations of candidate slabs, 3 runs (at most 128 atoms): from 43 s (1 face) to 2.8 min (12 faces) on 16 vCPUs, summing to 4.3 min.", "r²SCAN+rVV10 relaxation in a fixed cell (8 atoms, 16 k-points, cell with vacuum, 5 steps): 47 s on 4 vCPUs (AMD EPYC).", "r²SCAN+rVV10 relaxation in a fixed cell, 7 runs (cell with vacuum): from 39 s (16 atoms, 16 k-points, 5 steps) to 6.1 min (48 atoms, 6 k-points, 7 steps) on 16 vCPUs (AMD EPYC), summing to 22 min.", "r²SCAN+rVV10 single point, 9 runs: from 7 s (8 atoms, 64 k-points) to 8.4 min (32 atoms, 4 k-points, cell with vacuum) on 4 vCPUs, summing to 12 min.", "r²SCAN+rVV10 single point, 7 runs (cell with vacuum): from 22 s (32 atoms, 6 k-points) to 64 s (48 atoms, 8 k-points) on 16 vCPUs (AMD EPYC), summing to 4.8 min.", "r²SCAN+rVV10 single point with band energies, 4 runs (cell with vacuum): from 16 s (16 atoms, 25 k-points, bands at 33 k-points) to 3.0 min (40 atoms, 10 k-points, bands at 21 k-points) on 16 vCPUs, summing to 7.0 min.", "r²SCAN+rVV10 single point with band energies, 2 runs (8 atoms, bands at 1 k-point): 7 s (72 k-points) and 8 s (36 k-points) on 4 vCPUs (AMD EPYC).", "HSE06 single point with band energies (8 atoms, 72 k-points, bands at 5 k-points): 3.9 min on 16 vCPUs (Intel Xeon).", "HSE06 single point, 4 runs (cell with vacuum): from 19 s (8 atoms, 9 k-points) to 72 min (32 atoms, 6 k-points) on 16 vCPUs (AMD EPYC), summing to 2.0 h.", "Together these used 44 vCPU-hours.", "These runs were for 4 cuts of its faces together."]}}